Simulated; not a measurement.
{"material": "amorphous Zn₃₅Si₃₀W₂₀Sn₁₅ oxide", "nominal_atomic_percent": {"O": 64.91, "Si": 10.53, "Sn": 5.26, "W": 7.02, "Zn": 12.28}, "how_its_cells_were_made": "The learned potential PET-MAD-S 1.6 cooled 6 melts of about 99 atoms (starting temperature 3500 to 4300 K) at 77 to 95 K/ps, with its pressure corrected to DFT's, to 45% of their starting temperature, and then to 300 K in a few ps. VASP, in r²SCAN+rVV10 without spin, then relaxed each glass's atoms and volume at 0 K. Springs kept the hot anions from pairing. So fast a quench leaves more disorder than a real glass has, and the composition may really crystallise or unmix.", "cell": "Number 6 of 6. One cell's values scatter about the glass's.", "atoms_in_the_cell": {"O": 65, "Si": 11, "Sn": 5, "W": 7, "Zn": 12}, "structure": {"method": "A learned potential's quench, last relaxed in r²SCAN+rVV10 by our DFT code.", "cubic_cell_side_angstrom": 11.352, "positions_angstrom": {"O": [[7.21, 5.47, 8.45], [8.09, 9.5, 8.99], [6.23, 7.78, 9.8], [2.49, 0.06, 2.52], [7.13, 9.53, 4.82], [4.22, 9.26, 0.4], [6.04, 0.63, 6.62], [0.27, 2.05, 1.98], [11.34, 5.82, 5.93], [8.82, 4.6, 5.58], [10.7, 9.87, 9.48], [6.23, 1.21, 0.77], [1.54, 5.82, 3.59], [0.45, 10.51, 4.87], [6.29, 4.41, 10.83], [3.68, 2.44, 0.07], [8.95, 6.22, 10.38], [1.93, 10.5, 10.21], [6.19, 3.8, 4.61], [4.22, 6.29, 11.24], [10.74, 0.95, 10.87], [7.56, 7.08, 5.61], [8.06, 2.3, 7.16], [10.52, 6.11, 1.23], [8.33, 4.12, 2.76], [6.34, 8.81, 7.25], [9.86, 6.62, 3.77], [8.79, 1.44, 1.64], [2.09, 4.26, 5.74], [8.27, 1.81, 4.48], [10.51, 1.42, 8.25], [1.62, 7.95, 0.45], [0.71, 8.31, 2.94], [4.47, 6.21, 8.18], [7.34, 10.97, 2.77], [10.26, 8.53, 6.16], [10.91, 10.65, 1.81], [4.92, 1.14, 3.65], [9.39, 10.9, 6.28], [2.01, 6.36, 7.8], [3.43, 8.51, 7.2], [4.48, 3.11, 7.04], [3.05, 8.08, 9.67], [0.07, 6.88, 9.92], [8.12, 8.43, 2.38], [1.46, 1.99, 9.61], [5.06, 8.0, 5.15], [10.06, 8.31, 0.34], [9.58, 6.49, 7.81], [3.06, 4.25, 9.3], [3.0, 3.01, 2.73], [2.43, 7.83, 4.89], [2.35, 1.45, 5.07], [3.44, 10.18, 5.22], [1.39, 4.14, 0.39], [0.05, 3.97, 3.87], [9.56, 9.73, 3.87], [5.41, 1.69, 9.31], [8.13, 1.6, 9.84], [0.78, 10.7, 7.49], [3.32, 0.52, 7.64], [9.5, 4.13, 8.95], [3.25, 7.46, 2.41], [5.56, 10.28, 9.31], [7.92, 10.78, 0.19]], "Si": [[0.92, 4.93, 4.91], [3.24, 7.28, 8.27], [3.65, 8.62, 5.6], [7.48, 0.42, 1.38], [6.55, 8.3, 5.74], [8.71, 5.61, 8.89], [10.31, 6.76, 11.09], [7.94, 9.63, 3.43], [1.98, 7.35, 3.43], [10.31, 9.96, 5.33], [6.54, 9.02, 8.84]], "Sn": [[5.69, 5.87, 9.74], [2.03, 11.18, 6.15], [9.44, 6.54, 5.73], [10.09, 7.93, 2.34], [0.54, 0.2, 9.27]], "W": [[4.86, 1.5, 7.62], [3.37, 7.74, 0.55], [9.05, 2.38, 8.57], [7.87, 3.57, 4.41], [3.25, 1.41, 3.46], [2.37, 3.22, 10.55], [10.51, 0.93, 1.27]], "Zn": [[1.32, 3.82, 2.33], [6.59, 0.31, 10.23], [9.12, 9.65, 10.65], [0.95, 8.72, 10.12], [3.74, 10.05, 9.88], [10.05, 4.91, 2.78], [1.11, 10.25, 3.01], [9.65, 9.58, 7.83], [0.18, 6.36, 7.97], [5.6, 2.84, 0.03], [7.8, 0.61, 5.87], [3.14, 4.63, 7.26]]}}, "density": {"method": "The volume that VASP's r²SCAN+rVV10 gave after the learned potential's quench.", "known_error": "It was 4% from the measured density (root mean square) in 45 oxide glasses and dense films.", "g_per_cm3": 4.56}, "thermal_conductivity": {"method": "Calculated by the harmonic theory of Allen and Feldman, in r²SCAN+rVV10 without spin, by our plane-wave PAW DFT code. That relaxed the cell's atoms again at its volume, to 0.003 eV/Å, and found its force constants by perturbation theory, at 500 eV and Γ. They were interpolated to 4×4×4 wavevectors, with the long-ranged forces of the Born charges. A mode's diffusivity sums its couplings to the others by the heat flux, and we gave that sum's delta function a Gaussian's standard deviation of 1.1 meV, which is four spacings of the lower half of the modes. The modes have Bose–Einstein statistics, and the structure is frozen at every temperature. Anharmonicity, the long free paths of sound waves, any electrons' heat and a film's interfaces are left out.", "known_error": "It usually reads low, and it failed its check on films. For about 55 bulk oxide glasses at room temperature, it gave a median 0.8 of the measured value, and 0.65 to 1.1 for eight in ten. About a quarter of those were measured as diffusivities, which we multiplied by our own heat capacities. For 19 oxide and nitride films the median was 0.8 too, but that range was 0.5 to 1.6, and it predicted the changes between one laboratory's films no better than assuming none. In–Zn and In–Ga–Zn oxides read 0.45 to 0.75, and no oxide of Hf or Zr could be checked. Other temperatures are nearly unchecked, and the cold values can be much lower still, as Si₃N₄'s was at 100 K.", "at_300_k_w_per_m_k": 0.509, "along_x_y_and_z_at_300_k_w_per_m_k": [0.526, 0.445, 0.557], "by_temperature_w_per_m_k": {"100 K": 0.314, "150 K": 0.397, "200 K": 0.448, "250 K": 0.483, "300 K": 0.509, "400 K": 0.545, "500 K": 0.567, "600 K": 0.581}}, "dielectric_response": {"method": "Perturbation theory in r²SCAN+rVV10 by our DFT code, on a shifted 2×2×2 mesh, with the ions' part from the harmonic modes at Γ. One soft mode can dominate that part in a cell.", "known_error": "These weren't themselves checked against measurements. In 356 oxide cells both constants were a median 2% above those of a method in VASP, whose static constant erred by about 25% against measured oxides. That one was 1.6 to 1.8 times too high for five of nine films with much La or Zr, and only 0.4 to 0.6 of the four highest measured constants, those of Nb₂O₅, SrTa₂O₆, LaLuO₃ and a bismuth borate.", "electronic_dielectric_constant": 2.94, "static_dielectric_constant": 6.92, "mean_born_charges_e": {"O": -1.69, "Si": 3.34, "Sn": 4.05, "W": 3.79, "Zn": 2.17}}, "run_times": ["r²SCAN+rVV10 relaxation, perturbation theory with a field and Allen–Feldman sums in our DFT code (100 atoms): 581 s on 16 vCPUs (AMD EPYC)."]}